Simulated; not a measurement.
{"formula": "ScCoBN", "space_group": "P4/nmm", "property": "relaxed structure and formation energy", "method": {"name": "r²SCAN", "program": "dft", "known_error": "On magnetic metals in our tests, it missed measured formation enthalpies by 0.08 eV per atom and volumes by 2% on average. Its competing phases and elements may have used any of our builds. Put on one zero, their energies agreed within 0.13 meV per atom in nine of ten, but about one magnetic run in fifty ended in another state."}, "notes": ["A learned potential took the relaxation's first steps, and DFT finished it. No distortion of lower symmetry was looked for, except any that an order of spins or orbitals brings, so the crystal may be unstable against one.", "The hull is built from a list of measured and predicted phases of these elements, in the same method. Most of those were relaxed by a learned potential and then loosely by DFT, which in a few left the potential's cell as it was.", "In our tests the cohesive energies of 22 transition metals missed by 0.4 eV per atom on average, and a compound carries its elements' errors in proportion.", "The states at the Fermi level are averaged over about 0.1 eV.", "Our list of phases has no other structure of this formula, so none was compared."], "caution": "Some of these results are doubtful; see the notes after them.", "structure": {"origin_choice": 2, "cell": {"a": 3.305, "c": 7.265}, "sites": [["Sc", "2c", 0.25, 0.25, 0.3419], ["Co", "2a", 0.75, 0.25, 0], ["B", "2c", 0.25, 0.25, 0.8409], ["N", "2c", 0.25, 0.25, 0.6366]], "relaxed_in": "r²SCAN", "before_relaxation": {"source": "a calculated one from the Alexandria database", "space_group": "P4/nmm", "origin_choice": 2, "cell": {"a": 3.332, "c": 7.293}, "sites": [["Sc", "2c", 0.25, 0.25, 0.3421], ["Co", "2a", 0.75, 0.25, 0], ["B", "2c", 0.25, 0.25, 0.8395], ["N", "2c", 0.25, 0.25, 0.6363]]}}, "values": {"formation_energy_eV_per_atom": -1.159, "energy_above_hull_meV_per_atom": 75, "cohesive_energy_eV_per_atom": 6.09, "band_gap_eV": 0.0, "states_at_fermi_level_per_eV_per_atom": 0.25, "unenhanced_sommerfeld_coefficient_mJ_per_K2_per_mol_of_atoms": 0.59, "density_g_per_cm3": 5.39, "volume_Å3_per_atom": 9.92, "magnetic_order": "ferromagnetic", "kind_of_order_is_decided_in_this_method": false, "net_moment_μB_per_formula_unit": 0.09, "dimensions_of_bonding": 3, "is_polar": false, "nearest_neighbours_Å": {"B–N": 1.48, "Co–B": 2.02, "Sc–N": 2.14}, "neighbours": {"Sc": "5 N (1 at 2.14 and 4 at 2.34 Å), 4 B at 2.69 Å, 4 Co at 2.98 Å and 8 Sc (4 at 3.28 and 4 at 3.30 Å)", "Co": "4 B at 2.02 Å, 4 Co at 2.34 Å and 4 Sc at 2.98 Å [CoB₄ tetrahedron]", "B": "1 N at 1.48 Å and 4 Co at 2.02 Å", "N": "1 B at 1.48 Å and 5 Sc (1 at 2.14 and 4 at 2.34 Å)"}, "lowest_mixture_of_other_formulas": [{"formula": "CoB", "space_group": "Pnma", "share_of_atoms": 0.5, "formation_energy_eV_per_atom": -0.287, "structure_is_from": "the Materials Project"}, {"formula": "ScN", "space_group": "Fm-3m", "share_of_atoms": 0.5, "formation_energy_eV_per_atom": -2.18, "structure_is_from": "the Materials Project"}], "energy_above_that_mixture_meV_per_atom": 75}, "notes_on_the_results": {"notes": ["Through its 5 N, Sc shares edges with 8 Sc, and corners with 4 Sc (Sc–N–Sc 172°). That count leaves out Co and B.", "The formation energy is relative to hcp Sc (ferromagnetic in r²SCAN, unlike the real metal; the moments lower that metal by about 40 meV per Sc atom), ferromagnetic fcc Co (lower in r²SCAN than its usual form), α-rhombohedral B and N₂ molecules.", "The magnetic order is undecided, since the lowest states are too close to rank with confidence. DFT often gives a metal weak moments that the real one lacks, so this one's may not be real.", "Its electrons could fill whole bands, but these overlap the next by at least 0.75 eV."]}, "run_times": {"relaxation_and_ground_state": ["The learned potential PET-OMat, first guess at the structure, which DFT may not use (8 atoms): 8 s on 4 vCPUs (AMD EPYC).", "r²SCAN single point, 8 runs: from 8 s (8 atoms, 128 k-points, spin-polarised) to 28 s (16 atoms, 288 k-points, spin-polarised, light settings) on 4 vCPUs (AMD EPYC), summing to 2.2 min.", "r²SCAN single point, 2 runs (16 atoms, 288 k-points, spin-polarised, light settings): 12 to 15 s each on 16 vCPUs (AMD EPYC).", "r²SCAN relaxation (8 atoms, 486 k-points, spin-polarised, 6 steps): 10 s on 16 vCPUs (AMD EPYC).", "r²SCAN single point with band energies (8 atoms, 1,152 k-points, bands at 256 k-points, spin-polarised): 13 s on 16 vCPUs (AMD EPYC).", "Together these used 23 vCPU-minutes."]}}